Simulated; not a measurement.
{"series": "Al(N(CH3)2)(CH3O)* → Al(CH3O)* + N(CH3)2*, on the clean faces of conductors", "what_changes": "the face", "about": "These values are gathered from the members' own records, and the series may have further members that aren't given here. A pair of members is compared in the methods that have both. The methods disagree on it if two put it in opposite orders, each by more than any stated margin, and it's otherwise too close to tell if one is within that margin. Signs are counted likewise. A percentage is null where the mean size is within the margin. Agreement between methods doesn't show that they're right.", "quantities": [{"quantity": "the reaction's energy, in eV", "methods_and_checks": ["Plane-wave PAW DFT. rev-vdW-DF2 made the structures and vibrations, from starts that learned potentials proposed, and r²SCAN+rVV10, optB88-vdW and RPBE are single points on those structures. optB88-vdW is close kin to rev-vdW-DF2, so their agreement shows little, and RPBE has no dispersion, so it binds large fragments too weakly. A star marks what is adsorbed. Each fragment is alone in its cell on a clean face, where a film that grows is crowded and rough. Energies are electronic, with no zero-point energy unless they say so. Against 9 binding energies of H, O and small molecules on Ru, Rh and Ir, derived from measurements, the mean absolute error was 0.33 eV (29% of the mean size) in rev-vdW-DF2, 0.49 (43%) in r²SCAN+rVV10, 0.33 (29%) in optB88-vdW and 0.29 (25%) in RPBE. In rev-vdW-DF2, all of them were too strong. RPBE's error is mostly that of NH₃ and two alkanes, which it binds too weakly or not at all. In rev-vdW-DF2, 7 differences between them of over 0.2 eV (0.61 on average) were 25% off, and 100% had the right sign. So rev-vdW-DF2 missed our pass mark (0.2 eV and 25%, with differences under 50% off and 85% right in sign). Trends between faces are barely tested. No measured case had a halogen, a precursor or a large ligand, or was on Mo or a compound. In all 26 whole reactions that were checked against tabulated enthalpies (of metal halides, carbonyls and RuO₄), all four methods put the way from the gaseous precursor to the film too far uphill, by a mean 1.6 to 1.9 eV a molecule (47% to 57% of the mean size). Their spread doesn't show this error, and how it's shared among the steps is unknown."], "members": [{"member": "Al₃Ta(110)", "rev-vdW-DF2": 0.47, "r²SCAN+rVV10": 0.57, "optB88-vdW": 0.47, "RPBE": 0.51}, {"member": "D0₂₃-ZrAl₃(110)", "rev-vdW-DF2": 0.02, "r²SCAN+rVV10": -0.02, "optB88-vdW": 0.04, "RPBE": 0.06}], "agreement": {"margin": 0.05, "all methods but RPBE": {"on_each_member's_sign": {"agree": 1, "disagree": 0, "too_close_to_tell": 1}, "on_each_pair's_order": {"agree": 1, "disagree": 0}}, "all methods": {"on_each_member's_sign": {"agree": 1, "disagree": 0, "too_close_to_tell": 1}, "on_each_pair's_order": {"agree": 1, "disagree": 0}}, "r²SCAN+rVV10 against rev-vdW-DF2": {"on_each_member's_sign": {"agree": 1, "disagree": 0, "too_close_to_tell": 1}, "on_each_pair's_order": {"agree": 1, "disagree": 0}, "mean_difference": 0.03, "mean_absolute_difference_as_percent_of_the_mean_size": 28.6, "mean_absolute_difference_in_changes_between_members_as_percent_of_their_mean_size": 31.1}, "optB88-vdW against rev-vdW-DF2": {"on_each_member's_sign": {"agree": 1, "disagree": 0, "too_close_to_tell": 1}, "on_each_pair's_order": {"agree": 1, "disagree": 0}, "mean_difference": 0.01, "mean_absolute_difference_as_percent_of_the_mean_size": 4.1, "mean_absolute_difference_in_changes_between_members_as_percent_of_their_mean_size": 4.4}, "RPBE against rev-vdW-DF2": {"on_each_member's_sign": {"agree": 1, "disagree": 0, "too_close_to_tell": 1}, "on_each_pair's_order": {"agree": 1, "disagree": 0}, "mean_difference": 0.04, "mean_absolute_difference_as_percent_of_the_mean_size": 16.3, "mean_absolute_difference_in_changes_between_members_as_percent_of_their_mean_size": 0.0}}}, {"quantity": "the barrier, as the rise from the reactants to the highest of them, the top and the products, in eV", "methods_and_checks": ["Plane-wave PAW DFT. rev-vdW-DF2 made the structures and vibrations, from starts that learned potentials proposed, and r²SCAN+rVV10, optB88-vdW and RPBE are single points on those structures. optB88-vdW is close kin to rev-vdW-DF2, so their agreement shows little, and RPBE has no dispersion, so it binds large fragments too weakly. A star marks what is adsorbed. Each fragment is alone in its cell on a clean face, where a film that grows is crowded and rough. Energies are electronic, with no zero-point energy unless they say so. Against 15 barriers of small molecules on Ru, Rh, Ir and NiAl, derived from measurements (three are those of functionals that match molecular beams, one of them RPBE), the mean absolute error was 0.41 eV (46% of the mean size) in rev-vdW-DF2, 0.50 (55%) in r²SCAN+rVV10, 0.35 (39%) in optB88-vdW and 0.16 (18%) in RPBE. On average rev-vdW-DF2 put the 7 from the gas 0.56 eV (77%) too low, the 5 splittings on the surface 0.29 eV (31%) too low and the 3 recombinations 0.28 eV (22%) too high. In rev-vdW-DF2, 29 differences between them of over 0.2 eV (0.87 on average) were 58% off, and 86% had the right sign. So rev-vdW-DF2 missed our pass mark (0.2 eV and 25%, with differences under 50% off and 85% right in sign). RPBE met it. Trends between faces are barely tested. No measured case had a halogen, a precursor or a large ligand, or was on Mo or a silicide. In all 26 whole reactions that were checked against tabulated enthalpies (of metal halides, carbonyls and RuO₄), all four methods put the way from the gaseous precursor to the film too far uphill, by a mean 1.6 to 1.9 eV a molecule (47% to 57% of the mean size). Their spread doesn't show this error, and how it's shared among the steps is unknown."], "members": [{"member": "Al₃Ta(110)", "rev-vdW-DF2": 1.05, "r²SCAN+rVV10": 1.16, "optB88-vdW": 1.02, "RPBE": 1.1}, {"member": "D0₂₃-ZrAl₃(110)", "rev-vdW-DF2": 0.87, "r²SCAN+rVV10": 1.0, "optB88-vdW": 0.86, "RPBE": 0.84}], "agreement": {"margin": 0.05, "all methods but RPBE": {"on_each_member's_sign": {"agree": 2, "disagree": 0}, "on_each_pair's_order": {"agree": 1, "disagree": 0}}, "all methods": {"on_each_member's_sign": {"agree": 2, "disagree": 0}, "on_each_pair's_order": {"agree": 1, "disagree": 0}}, "r²SCAN+rVV10 against rev-vdW-DF2": {"on_each_member's_sign": {"agree": 2, "disagree": 0}, "on_each_pair's_order": {"agree": 1, "disagree": 0}, "mean_difference": 0.12, "mean_absolute_difference_as_percent_of_the_mean_size": 12.5, "mean_absolute_difference_in_changes_between_members_as_percent_of_their_mean_size": 11.1}, "optB88-vdW against rev-vdW-DF2": {"on_each_member's_sign": {"agree": 2, "disagree": 0}, "on_each_pair's_order": {"agree": 1, "disagree": 0}, "mean_difference": -0.02, "mean_absolute_difference_as_percent_of_the_mean_size": 2.1, "mean_absolute_difference_in_changes_between_members_as_percent_of_their_mean_size": 11.1}, "RPBE against rev-vdW-DF2": {"on_each_member's_sign": {"agree": 2, "disagree": 0}, "on_each_pair's_order": {"agree": 1, "disagree": 0}, "mean_difference": 0.01, "mean_absolute_difference_as_percent_of_the_mean_size": 4.2, "mean_absolute_difference_in_changes_between_members_as_percent_of_their_mean_size": 44.4}}}]}